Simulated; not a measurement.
{"formula": "K2Se2O5", "space_group": "P1", "property": "relaxed structure and formation energy", "method": {"name": "r²SCAN", "program": "dft", "known_error": "On oxides and halides in our tests, it missed measured formation enthalpies by 0.07 eV per atom and volumes by 1% on average. Its competing phases and elements may have used any of our builds. Put on one zero, their energies agreed within 0.13 meV per atom in nine of ten, but about one magnetic run in fifty ended in another state."}, "notes": ["A learned potential took the relaxation's first steps, and DFT finished it. No distortion of lower symmetry was looked for, except any that an order of spins or orbitals brings, so the crystal may be unstable against one.", "The hull is built from a list of measured and predicted phases of these elements, in the same method. Most of those were relaxed by a learned potential and then loosely by DFT, which in a few left the potential's cell as it was.", "A label such as K1 counts that element's sites, in the structure's order.", "The formation energy is relative to bcc K, trigonal Se and O₂ molecules.", "The gap in r²SCAN is typically 20 to 30% too narrow, by our tests."], "caution": "Some of these results are doubtful; see the notes after them.", "structure": {"cell": {"a": 4.144, "b": 6.262, "c": 7.583, "alpha": 106.19, "beta": 99.85, "gamma": 90.23}, "sites": [["K", "1a", 0, 0, 0], ["K", "1a", 0.4053, 0.5939, 0.2957], ["Se", "1a", 0.019, 0.2117, 0.4778], ["Se", "1a", 0.5859, 0.4518, 0.8374], ["O", "1a", 0.2459, 1.0088, 0.3846], ["O", "1a", 0.3291, 0.4456, 0.6125], ["O", "1a", 0.4099, 0.2523, 0.8993], ["O", "1a", 0.4851, 0.6924, 0.9715], ["O", "1a", 0.8959, 0.33, 0.3088]], "relaxed_in": "r²SCAN", "before_relaxation": {"source": "a calculated one from the Alexandria database", "space_group": "P1", "cell": {"a": 4.222, "b": 6.264, "c": 7.841, "alpha": 105.77, "beta": 98.71, "gamma": 94.12}, "sites": [["K", "1a", 0, 0, 0], ["K", "1a", 0.4881, 0.6367, 0.3165], ["Se", "1a", 0.013, 0.2242, 0.4673], ["Se", "1a", 0.5945, 0.4453, 0.8304], ["O", "1a", 0.1701, 0.991, 0.3709], ["O", "1a", 0.3737, 0.4349, 0.5999], ["O", "1a", 0.4301, 0.2151, 0.8704], ["O", "1a", 0.4618, 0.669, 0.964], ["O", "1a", 0.9401, 0.3505, 0.3027]]}}, "values": {"formation_energy_eV_per_atom": -1.328, "energy_above_hull_meV_per_atom": 39, "cohesive_energy_eV_per_atom": 3.66, "band_gap_eV": 3.91, "gap_is_direct": false, "least_direct_gap_eV": 4.21, "density_g_per_cm3": 2.82, "volume_Å3_per_atom": 20.66, "magnetic_order": "none", "dimensions_of_bonding": 3, "is_polar": true, "nearest_neighbours_Å": {"Se–O": 1.65, "K–O": 2.61}, "neighbours": {"K1": "6 O at 2.66 to 3.02 Å", "K2": "6 O at 2.61 to 3.17 Å", "Se1": "3 O (1 at 1.65, 1 at 1.66 and 1 at 1.88 Å, the nearest two 104° apart)", "Se2": "3 O (1 at 1.66, 1 at 1.67 and 1 at 1.84 Å)", "O1": "1 Se at 1.65 Å and 2 K at 2.61 and 2.90 Å", "O2": "2 Se at 1.84 and 1.88 Å (123° apart) and 1 K at 2.87 Å", "O3": "1 Se at 1.66 Å and 3 K (1 at 2.66, 1 at 3.02 and 1 at 3.17 Å)", "O4 and O5": "1 Se at 1.66 to 1.67 Å and 3 K at 2.63 to 2.81 Å"}, "shortest_distances_of_other_pairs_Å": {"K–Se": 3.48, "K–K": 3.96}, "lowest_mixture_of_other_formulas": [{"formula": "K2SeO4", "space_group": "Pnma", "share_of_atoms": 0.622, "formation_energy_eV_per_atom": -1.55, "structure_is_from": "the Materials Project"}, {"formula": "K2Se4O9", "space_group": "P2_1/c", "share_of_atoms": 0.333, "formation_energy_eV_per_atom": -1.1, "structure_is_by_analogy": true}, {"formula": "Se", "share_of_atoms": 0.044}], "energy_above_that_mixture_meV_per_atom": 2}, "measured": ["Measured on K2Se2O5 (phase not stated): formation enthalpy -1250 kJ/mol (polycrystal, 298.15 K, solution calorimetry).", "Measured on K2Se2O5 (phase not stated): formation enthalpy -1250 kJ/mol, or -1.4395 eV/atom (polycrystal, 298.15 K, solution calorimetry)."], "notes_on_the_results": {"notes": ["The crystal's relaxation moved far from the starting structure.", "Through its 3 O, each Se shares a corner with 1 Se (Se–O–Se 123°). That count leaves out K.", "The crystal lies 39 meV per atom above another structure of this formula, one from the Materials Project in space group Pbca. That structure has a formation energy of −1.367 eV per atom and 18.0 Å³ per atom, and is listed with 144 atoms in its primitive cell. On its own mesh of k-points, that structure's gap is 4.0 eV in r²SCAN.", "No moments survive from a start with parallel spins.", "The band gap is indirect, from the zone-boundary point k = (0.5, 0.5, −0.5) to the zone-boundary point k = (0, 0.5, −0.5). The least direct gap lies at the zone-boundary point k = (0, 0.5, −0.5). Here k is in the reciprocal axes of the conventional cell."]}, "run_times": {"relaxation_and_ground_state": ["The learned potential PET-MAD, first guess at the structure, which DFT may not use (9 atoms): 10 s on 4 vCPUs (AMD EPYC).", "r²SCAN single point (9 atoms, 60 k-points, spin-polarised): 40 s on 4 vCPUs (Intel Xeon).", "r²SCAN single point (9 atoms, 240 k-points): 19 s on 16 vCPUs (Intel Xeon).", "r²SCAN relaxation, 2 runs (9 atoms): 6 s (54 k-points, 2 steps) and 11 s (60 k-points, 12 steps) on 16 vCPUs.", "r²SCAN single point with band energies (9 atoms, 54 k-points, bands at 201 k-points): 16 s on 16 vCPUs (Intel Xeon).", "r²SCAN single point with band energies (9 atoms, 54 k-points, bands at 29 k-points): 20 s on 4 vCPUs (Intel Xeon).", "Together these used 19 vCPU-minutes."]}}